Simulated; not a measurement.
{"formula": "La2SnS5", "space_group": "Pbam", "property": "point defect", "of": {"defect": "interstitial S"}, "method": {"name": "HSE06 supercell at one k-point, with the atoms held where r²SCAN left them after a search in PBEsol, and corrected for its size", "program": "VASP 6.6.1, with our DFT code for the band gap and the permittivities, and pydefect 0.10.1 for the correction", "known_error": "This sort of defect wasn't checked systematically, but donors' levels deeper than 0.1 eV were 0.3 eV from measured ones on average, and anion vacancies' 0.5 eV."}, "notes": ["Charges from 0 to −2 were calculated, in a supercell of 64 atoms whose images lie 11.3 Å apart. There, at one mean-value k-point, away from Γ, VASP relaxed eight defect structures with PBEsol, and then, with r²SCAN, the best at each charge that the defect held. A relaxation stops, often at its first step in the second functional, once it is predicted to gain under 4 meV more in the first or 8 meV in the second, and that gain is counted. One that runs out of steps may have up to 50 meV left. The size correction (after Kumagai and Oba) uses a static permittivity of 22 to 27 by axis, from our DFT code's perturbation theory with r²SCAN. That functional gives this crystal a direct gap of only 0.31 eV, so the permittivity is a rough one, from a coarse k-mesh that avoids the points of high symmetry.", "VASP then ran HSE06 on one of the defect's structures and on the perfect cell, with the atoms held. Those are the states that were stable in r²SCAN or might become so, and the hybrid hasn't tested any other charge. The valence-band top is the perfect cell's highest level, moved by r²SCAN's step from its k-point to the true top, and the gap of 0.6 eV is HSE06's by our DFT code. These values leave out spin–orbit coupling, which hardly changes the ground state's gap.", "Only its likeliest places were calculated, so a lower one may have been missed. Only the nearest neighbours are listed, so longer bonds may be left out."], "caution": "The crystal's structure or ground state is in some doubt; see the notes after the results.", "structure": {"cell": {"a": 7.978, "b": 11.352, "c": 4.024}, "sites": [["La", "4g", 0.0742, 0.3312, 0], ["Sn", "2b", 0, 0, 0.5], ["S", "2d", 0, 0.5, 0.5], ["S", "4g", 0.1867, 0.0697, 0], ["S", "4h", 0.1431, 0.7987, 0.5]], "relaxed_in": "r²SCAN", "starting_structure": "a calculated one from the Materials Project"}, "values": {"host_band_gap_eV": 0.59, "stable_charges": [0], "further_charges_may_be_stable": true, "transition_levels": []}, "ground_state": {"method": "r²SCAN", "program": "our DFT code", "energy_above_hull_meV_per_atom": 0, "magnetic_order": "none"}, "notes_on_the_results": {"notes": ["The defect is neutral at every Fermi level, with no level found in the gap. No positive state was found to be stable in the gap. No negative state was found to be stable in the gap.", "Counting from the valence-band top, the study from r²SCAN's energies, in the same gap, has no level in the gap.", "At a charge of 0, it has 1 S at 2.03 Å and 1 Sn at 2.46 Å, and one S atom has moved 1.1 Å away from it.", "No run was made at a positive charge, since the search stops where PBEsol shows no level of the defect's own for more holes, so such a state isn't ruled out.", "The remaining notes are on the crystal's structure and ground state.", "In r²SCAN, a gap as narrow as this crystal's is often half the real one, or less."]}, "run_times": {"this_property": ["Our DFT code, r²SCAN single point (16 atoms, 24 k-points): 13 s on 4 vCPUs (AMD EPYC).", "Our DFT code, HSE06 single point with band energies, 2 runs (16 atoms, 48 k-points): 2.0 min (bands at 1 k-point) and 2.6 min (bands at 4 k-points) on 32 vCPUs (AMD EPYC).", "Our DFT code, r²SCAN single point with band energies (16 atoms, 72 k-points, bands at 4 k-points): 24 s on 4 vCPUs (AMD EPYC).", "Our DFT code, r²SCAN DFPT permittivity and Born charges with their ground state (16 atoms, 30 k-points): 2.5 min on 16 vCPUs (AMD EPYC).", "Our DFT code, r²SCAN DFPT Γ-point phonons with their ground state (16 atoms, 30 k-points): 21 min on 16 vCPUs (AMD EPYC).", "pydefect, finite-size charge corrections, 3 runs: 2 to 3 s each on 4 vCPUs (AMD EPYC), summing to 7 s.", "Its runs, timed or not, include those on the perfect crystal, and the semilocal search for the defect's structures."]}}